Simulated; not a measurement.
{"formula": "NH4Ni(HCO2)Cl2", "space_group": "C2/c", "property": "band gap and magnetic moments under pressure", "method": {"name": "r²SCAN+U+rVV10 (U = 2.4 eV on Ni), from cells of slightly less and more volume with the shape and atoms relaxed, at 0 K", "program": "dft", "known_error": "In our tests of r²SCAN on nine mostly stiff crystals without moments, the gap's dE/d ln V was on average 1.0 eV from the measured one and its dE/dP 7 meV per GPa, though a soft crystal's error per GPa can be many times that, and those tests say nothing of a magnet's slopes."}, "notes": ["Its molecules, chains or layers are only weakly bound to one another, so the modulus, and any slope per GPa, is rough.", "The remaining notes are on the crystal's structure and ground state.", "In our tests on oxides of divalent Mn or Ni, the gap in r²SCAN with a U was mostly too narrow, by up to 1.8 eV.", "r²SCAN+U+rVV10 can choose the wrong magnetic order, or give one to a crystal that really has none."], "caution": "Some of these results are doubtful; see the notes after them.", "structure": {"cell": {"a": 7.483, "b": 11.311, "c": 6.734, "beta": 107.79}, "sites": [["N", "4e", 0, 0.3217, 0.25], ["H", "4e", 0, 0.6798, 0.25], ["H", "8f", 0.0171, 0.2688, 0.3805], ["H", "8f", 0.1139, 0.3756, 0.269], ["Ni", "4a", 0, 0, 0], ["C", "4e", 0, 0.7769, 0.25], ["O", "8f", 0.0099, 0.1736, 0.5863], ["Cl", "8f", 0.2328, 0.0431, 0.3285]], "relaxed_in": "r²SCAN+U+rVV10 (U = 2.4 eV on Ni)", "starting_structure": "a calculated one from the Materials Project"}, "values": {"gap_slope_with_pressure_meV_per_GPa": -27.1, "gap_slope_with_log_volume_eV": 0.56, "least_direct_gap_slope_with_log_volume_eV": 0.44, "log_moment_slope_with_log_volume": -0.01, "hydrostatic_bulk_modulus_GPa": 20.6}, "ground_state": {"method": "r²SCAN+U+rVV10", "program": "dft", "energy_above_hull_meV_per_atom": 50, "band_gap_eV": 3.2, "magnetic_order": "ferromagnetic", "kind_of_order_is_decided_in_this_method": false}, "notes_on_the_results": {"notes": ["With 2% less and more volume (steps of 0.02 in ln V), and the shape and atoms relaxed, in the same magnetic order, the pressure changes by +0.44 and −0.39 GPa, which is a bulk modulus of 20.6 GPa. Each 1% of volume changes a by 0.97%, b by −0.13% and c by 0.05%, and the angles too.", "The r²SCAN+U+rVV10 gap changes by −10 meV when squeezed and by +12 meV when stretched, so dE/d ln V is 0.56 eV and dE/dP is −27.1 meV per GPa.", "The least direct gap changes by −9 meV when squeezed and by +9 meV when stretched, so its dE/d ln V is 0.44 eV and its dE/dP is −21.2 meV per GPa.", "The integral of the spin density's size, which is 0.17 μB per atom, changes by +0.01% when squeezed and by −0.01% when stretched, so d ln m/d ln V is −0.01. The net moment doesn't change.", "A slope of under 1 eV in the volume is within the method's error, so even its sign is unsure.", "The remaining notes are on the crystal's structure and ground state.", "The magnetic order is undecided, since the lowest states are too close to rank with confidence.", "The gap depends on the order: in r²SCAN+U+rVV10 and on the same k-points, another state, with opposed spins and no net moment, has a gap that is 0.24 eV wider."]}, "run_times": {"this_property": ["r²SCAN+U+rVV10 relaxation in a fixed cell, 7 runs (24 atoms, 150 k-points, spin-polarised): from 30 s (1 step) to 71 s (5 steps) on 16 vCPUs (AMD EPYC), summing to 5.8 min.", "r²SCAN+U+rVV10 single point with band energies, 3 runs (24 atoms, 150 k-points, bands at 49 k-points, spin-polarised): 21 to 29 s each on 16 vCPUs (AMD EPYC), summing to 77 s.", "Together these used 1.9 vCPU-hours."]}}